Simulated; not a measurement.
{"formula": "Sr2Pd4PtSn3", "space_group": "P-4m2", "property": "Mössbauer parameters", "of": {"nucleus": "119Sn"}, "method": {"name": "r²SCAN", "program": "dft", "known_error": "In our tests its isomer shifts missed 27 measured ones by 0.12 mm/s on average, and its splittings were typically a quarter off, and too large for tin(II)."}, "notes": ["The parameters are for atoms at rest. Velocities are for the γ ray of 23.87 keV. The splitting has the sign of eQVzz, for the excited level's tabulated quadrupole moment Q of −132 mb (Stone, IAEA, INDC(NDS)-0833, 2021). A site's number counts its element's sites in the structure's order.", "The isomer shift is against CaSnO₃ or SnO₂, from the density at the nucleus by a straight line that is fitted to the measured shifts of 27 sites. How well it ranks similar crystals hasn't been tested.", "Spin–orbit coupling is left out, which can move the gradients at and beside Pt and Sn. In our tests it moved some heavy elements' by next to nothing, and Bi's in Bi₂Se₃ by over half."], "structure": {"cell": {"a": 4.441, "c": 11.284}, "sites": [["Sr", "2g", 0, 0.5, 0.2632], ["Pd", "1a", 0, 0, 0], ["Pd", "1b", 0.5, 0.5, 0], ["Pd", "2g", 0, 0.5, 0.6399], ["Pt", "1c", 0.5, 0.5, 0.5], ["Sn", "1d", 0, 0, 0.5], ["Sn", "2g", 0, 0.5, 0.8723]], "relaxed_in": "r²SCAN", "starting_structure": "a calculated one from the Alexandria database"}, "values": {"sites": {"Sn1": {"isomer_shift_mm_per_s": 1.95, "quadrupole_splitting_mm_per_s": 1.03, "Vzz_1e21_V_per_m2": -12.4, "asymmetry": 0, "Vzz_axis": "along c"}, "Sn2": {"isomer_shift_mm_per_s": 1.82, "quadrupole_splitting_mm_per_s": 0.36, "Vzz_1e21_V_per_m2": -4.33, "asymmetry": 0.14, "Vzz_axis": "along c (towards a neighbouring Pd)"}}, "mean_isomer_shift_mm_per_s": 1.86}, "ground_state": {"method": "r²SCAN", "program": "dft", "energy_above_hull_meV_per_atom": 80, "magnetic_order": "none"}, "notes_on_the_results": {"notes": ["By Löwdin's projections, Sn1's valence shell holds 1.40 s and 2.68 p electrons, of which the p orbital along the axis of Vzz holds 0.98 electrons, and the two across it 0.85 each on average; Sn2's valence shell holds 1.35 s and 2.80 p electrons, of which the p orbital along the axis of Vzz holds 0.93 electrons, and the two across it 0.93 each on average. These counts move charge from anions to cations, so they compare only between sites with like neighbours, and to about 0.03 electron. In our tests an imbalance of under 0.2 electron followed the gradient poorly. In a few test crystals an s electron was worth about +3.6 mm/s of shift, and a p electron −0.4."]}, "run_times": {"this_property": ["r²SCAN single point with electric field gradients (10 atoms, 1,690 k-points): 27 s on 16 vCPUs (AMD EPYC).", "r²SCAN single point with electric field gradients (10 atoms, 784 k-points): 53 s on 4 vCPUs (AMD EPYC).", "r²SCAN single point (10 atoms, 384 k-points): 45 s on 4 vCPUs (AMD EPYC).", "Together these used 14 vCPU-minutes."]}}